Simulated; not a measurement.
{"formula": "SrCu2Au4", "space_group": "I4/mmm", "property": "orbital make-up of the electronic states", "method": {"name": "r²SCAN, with Löwdin's projections of the states", "program": "our DFT code", "known_error": "In our tests on 61 crystals, our DFT code and VASP agreed within 0.05 eV on a centre and 1 point on a share nine times in ten, but another choice of orbitals often changes a share by 10 to 60% of itself, and typically moves a centre by 0.1 eV, or by 0.3 for an early metal's d and 0.7 for a metal's p."}, "notes": ["Our DFT code projects the states on free atoms' orbitals, made orthogonal by Löwdin's method, and our own script averages over energy, so counts and shares are approximate.", "A shell's centre is the mean energy of the middle 80% of its filled states, over all its element's atoms, and its marks are the means around their 10% and 90% points. Its count includes its share of the bonds, so a formally empty shell has one too.", "Energies are from the Fermi level, and states are counted down to −12 eV. A shell may have gaps between its marks, so its centre is a mean and needn't be a level. Weight in a distant band can pull a mark far out, and the centre too.", "Densities of states are of both spins, and are converged to about 5%, except beside narrow peaks and in dips. Those at the Fermi level are averaged over about 0.1 eV, so beside a steep edge they take in its tail.", "The empty d shell of Sr is projected on for the shares, and not for the counts.", "The d shell of Sr is wide enough to take in part of the neighbours' states, so its weight at the Fermi level can be too high.", "These states are calculated without spin–orbit coupling, which would split Au 5d."], "caution": "Some of these results are doubtful; see the notes after them.", "structure": {"cell": {"a": 7.031, "c": 5.223}, "sites": [["Sr", "2a", 0, 0, 0], ["Cu", "4d", 0, 0.5, 0.25], ["Au", "8h", 0.3013, 0.3013, 0]], "relaxed_in": "r²SCAN", "starting_structure": "a calculated one from the Alexandria database"}, "values": {"filled_shells": {"Cu 3d": {"electrons_per_atom": 9.8, "centre_eV": -2.35, "lower_mark_eV": -3.7, "upper_mark_eV": -1.7}, "Au 5d": {"electrons_per_atom": 9.8, "centre_eV": -4.55, "lower_mark_eV": -5.9, "upper_mark_eV": -2.6}}, "states_at_the_fermi_level_per_eV_per_atom": 0.36, "mean_states_per_eV_per_atom_in_ranges_from_the_fermi_level": {"−1.5 to 0 eV": 0.32, "−0.3 to 0 eV": 0.34, "0 to 0.3 eV": 0.36, "0 to 1.5 eV": 0.34}, "shares_at_the_fermi_level_percent": {"Cu 3d": 15, "Sr 4d": 14, "Au 5d": 11, "the rest": 60}, "states_at_the_fermi_level_per_eV_per_atom_of_its_element": {"Sr 4d": 0.35, "Cu 3d": 0.19, "Au 5d": 0.07}}, "ground_state": {"method": "r²SCAN", "program": "our DFT code", "energy_above_hull_meV_per_atom": 75, "magnetic_order": "none"}, "notes_on_the_results": {"notes": ["Within 1.5 eV of the Fermi level the density of states, per eV and atom and averaged over about 0.1 eV, is highest (0.64) at the lower end of that range. Within 1.5 eV of the Fermi level it is lowest (0.22) at −0.85 eV.", "The rest of the states lies in shells that aren't named, such as most elements' outer s, or in no orbital, as between the atoms. At the Fermi level it is so large that the named shells are a poor description. Most metals' empty p shells aren't projected on, so their neighbours' counts and shares take in part of that weight."]}, "run_times": {"this_property": ["Our DFT code, r²SCAN single point with density of states, 2 runs (7 atoms, 9×9×9 k-mesh, 16×16×16 k-mesh for the density of states): 17 to 22 s each on 16 vCPUs (AMD EPYC).", "Of these, the runs added for the analysis of the shells (methods run: r²SCAN) used 5.9 vCPU-minutes.", "Of these, the runs added for the analysis of the Fermi level (methods run: r²SCAN) used 4.5 vCPU-minutes.", "A calculation may also rest on runs that weren't added for it."]}}